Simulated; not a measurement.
{"film": "amorphous In–Zn oxide (In:Zn = 1:2)", "defect": "none", "method": "Plane-wave PAW DFT in VASP 6.6.1, with the potentials In_d, Ga_d_GW, Zn, O and H, at 450 eV, in a periodic amorphous cell of about 72 metal atoms, made self-consistent at the one k-point (¼, ¼, ¼). Each run begins with a rough one in PBEsol, which in a charged cell gives a BRMIX warning, as it starts from neutral atoms. Every run is a single point at a structure that r²SCAN relaxed in our DFT code, in a cell that a learned potential had quenched. r²SCAN and LAK are meta-GGAs, and HSE06 is a screened hybrid. A quadrupole coupling, as NMR sees it, is C_Q = eQV_zz/h, where V_zz is the largest principal value in size of the electric field gradient at the nucleus, with the atoms at rest and no spin. η is that tensor's asymmetry, from 0 to 1, and near 1 the sign of C_Q means little. Q is 2.85783 for ²H, −25.58 for ¹⁷O, 772 for ¹¹⁵In, 107 for ⁷¹Ga and 122 for ⁶⁷Zn, in mb (Pyykkö, Mol. Phys. 116, 1328, 2018), the last good to 8%. The cores are frozen, so their polarisation is left out. Semicore r²SCAN frees the s and p shells under the metals' d shells, with their _sv_GW potentials at 520 eV. In, Ga and Zn count as bonded to O within 2.65, 2.35 and 2.5 Å, and to H within 2.45, 2.2 and 2.25, and H to O within 1.3.", "film's_making": "The film is modelled by 7 cubic, periodic and stoichiometric cells of 156 atoms, with no surface and no hydrogen of their own. A learned potential cooled each from a melt, at 10 K/ps from 1,900 to 700 K, at no pressure. 1 more of this film's cells was dropped for beginning to crystallise. r²SCAN relaxed the cells to zero pressure, though a cube keeps a shear stress of about 1 GPa, and aged them: it put a vacancy (neutral, and +2) or a proton at each O, or a hydride beside each metal atom, relaxed, undid that and relaxed again, and kept any form that was over 0.04 eV lower with no O–O or metal–metal bond. A wider search can still find lower ones. A sputtered or ALD film isn't made so, and its structure may differ.", "known_errors": "Against PySCF's r²SCAN with all electrons in 11 small molecules, the gradients at In, Ga and Zn were on average 10 to 12% too small with the usual potentials, and 2 to 4% with semicore ones, which free the next s and p shells. With either they were about 4% too small at O, and 3% too large at H. In four cells of amorphous InGaZnO₄, semicore potentials raised In's by 10%, Ga's by 9% and Zn's by 4%. No value here is corrected for that. In five defects' cells with the usual potentials, a cutoff of 600 eV or four k-points moved an element's in r²SCAN by under 1% on average. No larger cell was tried, and no second code has repeated a film.", "lab_check": "Against seven measured couplings of Zn, Ga and O in crystalline oxides and hydroxides, r²SCAN's median miss was 20%, which misses our bar of 15%, LAK's 20% and HSE06's 18%. r²SCAN's were 20 to 26% too small at three Ga, 43% at the one Zn, and up to 17% too large at three O. With semicore potentials, which we tried afterwards, its median miss was 18%. We found none at In or H, or in a film.", "series": "Quadrupole couplings: perfect cells of amorphous In–Zn oxide (In:Zn = 1:2)", "cell": {"name": "cell 2", "atoms": "In24 Zn48 O84", "side_Å": 12.53, "film's_density_g/cm³": 6.17}, "¹¹⁵In": {"columns": "the atom (and its neighbours), its shortest and longest bonds in Å, C_Q in MHz in r²SCAN, LAK, HSE06 and semicore r²SCAN, and η in r²SCAN", "rows": ["0 (6 O) 2.09 2.49 -153 -153 -161 -153 0.90", "1 (5 O) 2.08 2.18 150 148 158 153 0.82", "2 (4 O) 2.03 2.10 -199 -197 -212 -217 0.81", "3 (6 O) 2.07 2.46 -219 -219 -229 -225 0.79", "4 (5 O) 2.06 2.19 135 133 139 157 0.33", "5 (5 O) 2.03 2.35 259 257 271 269 0.47", "6 (6 O) 2.08 2.37 255 254 268 277 0.80", "7 (5 O) 2.08 2.24 188 185 199 205 0.81", "8 (6 O) 2.09 2.54 -172 -171 -179 177 0.81", "9 (5 O) 2.05 2.19 -71 -69 -75 -68 0.08", "10 (6 O) 2.13 2.26 143 140 150 150 0.69", "11 (6 O) 2.14 2.27 -147 -145 -154 -160 0.47", "12 (6 O) 2.14 2.37 -165 -164 -174 -178 0.92", "13 (5 O) 2.09 2.23 194 192 204 221 0.63", "14 (4 O) 2.03 2.15 216 213 230 230 0.77", "15 (6 O) 2.14 2.27 106 105 113 121 0.48", "16 (5 O) 2.06 2.30 -164 -163 -172 -165 0.61", "17 (6 O) 2.10 2.40 -221 -220 -233 -245 0.86", "18 (5 O) 2.06 2.23 -113 -110 -119 -127 0.56", "19 (6 O) 2.11 2.41 -218 -217 -232 -240 0.87", "20 (5 O) 2.05 2.59 280 278 297 290 0.75", "21 (6 O) 2.12 2.23 120 118 128 132 0.96", "22 (5 O) 2.01 2.27 -204 -204 -217 -225 0.89", "23 (6 O) 2.12 2.33 -158 -158 -166 -167 0.57"], "mean_size_of_C_Q_MHz": {"all": {"r²SCAN": 177, "LAK": 176, "HSE06": 187, "semicore r²SCAN": 190}, "the 10 with 5 O": {"r²SCAN": 176, "LAK": 174, "HSE06": 185, "semicore r²SCAN": 188}, "the 12 with 6 O": {"r²SCAN": 173, "LAK": 172, "HSE06": 182, "semicore r²SCAN": 185}}}, "⁶⁷Zn": {"columns": "the atom (and its neighbours), its shortest and longest bonds in Å, C_Q in MHz in r²SCAN, LAK, HSE06 and semicore r²SCAN, and η in r²SCAN", "rows": ["24 (4 O) 1.94 2.03 11.8 12.0 12.1 11.5 0.61", "25 (4 O) 1.90 2.15 25.8 26.2 26.3 26.5 0.80", "26 (4 O) 1.89 2.17 26.3 26.8 26.8 26.9 0.72", "27 (4 O) 1.88 2.05 -26.3 -26.5 -27.8 -26.7 0.56", "28 (4 O) 1.96 2.03 -10.4 -10.6 -10.6 -11.6 0.09", "29 (3 O) 1.94 1.95 48.0 49.1 48.4 50.4 0.23", "30 (4 O) 1.88 2.03 -23.1 -23.4 -24.0 -23.4 0.95", "31 (4 O) 1.91 2.08 22.4 23.0 22.9 23.4 0.49", "32 (4 O) 1.94 2.03 -12.8 -13.0 -13.3 -13.1 0.64", "33 (4 O) 1.98 2.11 26.0 26.7 26.3 28.0 0.33", "34 (4 O) 1.88 2.07 -31.8 -32.1 -33.4 -32.9 0.32", "35 (5 O) 2.00 2.12 -7.3 -7.5 -7.6 7.5 0.86", "36 (4 O) 1.94 2.07 -19.3 -19.6 -19.9 -20.6 0.84", "37 (4 O) 1.91 2.05 39.7 40.6 40.0 41.3 0.19", "38 (4 O) 1.97 2.04 -10.5 -10.6 -10.9 -11.7 0.71", "39 (4 O) 1.89 2.11 28.3 28.9 28.8 28.8 0.50", "40 (5 O) 1.96 2.34 -18.0 -18.5 -18.7 -18.0 0.53", "41 (4 O) 1.85 2.05 -28.9 -29.3 -30.7 -30.2 0.79", "42 (4 O) 1.90 2.05 -20.8 -21.1 -21.8 -22.4 0.87", "43 (4 O) 1.92 2.05 28.8 29.4 29.2 29.6 0.60", "44 (4 O) 1.89 2.04 -17.4 -17.6 -18.2 -18.4 0.81", "45 (4 O) 1.92 2.03 12.7 13.0 13.1 12.5 0.96", "46 (4 O) 1.95 2.03 17.9 18.3 18.3 -18.9 0.83", "47 (5 O) 2.00 2.30 16.9 17.2 17.1 17.3 0.51", "48 (4 O) 1.95 1.99 9.3 9.5 9.5 9.9 0.75", "49 (4 O) 1.92 2.13 40.6 41.5 41.1 42.2 0.58", "50 (4 O) 1.91 2.14 26.5 27.1 27.0 26.8 0.52", "51 (4 O) 1.91 2.12 14.2 14.5 14.7 15.5 0.78", "52 (4 O) 1.93 2.11 16.4 16.7 16.9 16.2 0.19", "53 (4 O) 1.90 1.98 17.9 18.1 18.2 18.0 0.12", "54 (4 O) 1.89 2.01 20.3 20.5 20.4 21.3 0.72", "55 (4 O) 1.95 1.98 30.2 30.8 30.5 31.3 0.21", "56 (3 O) 1.90 1.92 53.0 54.1 53.6 54.8 0.16", "57 (4 O) 1.92 2.09 21.0 21.3 21.5 21.8 0.15", "58 (4 O) 1.97 2.04 10.1 10.4 10.5 9.7 0.60", "59 (4 O) 1.94 2.11 33.4 34.0 33.8 35.4 0.39", "60 (4 O) 1.90 2.08 23.5 23.9 24.1 23.5 0.64", "61 (4 O) 1.90 2.10 -17.8 -18.0 -18.4 -18.1 0.84", "62 (4 O) 1.89 2.12 -27.3 -27.7 -28.5 -28.4 0.88", "63 (4 O) 1.93 2.10 17.9 18.1 18.6 -18.4 0.97", "64 (4 O) 1.95 2.06 18.9 19.4 19.3 19.6 0.68", "65 (5 O) 1.99 2.21 11.8 12.1 11.9 12.3 0.76", "66 (5 O) 2.00 2.24 -10.6 -10.8 -10.9 -11.2 0.71", "67 (4 O) 1.92 2.10 25.0 25.2 25.7 26.0 0.89", "68 (4 O) 1.95 2.26 30.6 31.4 31.0 31.7 0.15", "69 (4 O) 1.91 2.08 -23.3 -23.6 -24.2 -24.4 0.65", "70 (5 O) 1.95 2.30 15.6 16.1 15.9 16.0 0.64", "71 (5 O) 1.98 2.20 13.7 14.0 13.7 14.2 0.90"], "mean_size_of_C_Q_MHz": {"all": {"r²SCAN": 22.1, "LAK": 22.5, "HSE06": 22.6, "semicore r²SCAN": 22.9}, "the 39 with 4 O": {"r²SCAN": 22.2, "LAK": 22.6, "HSE06": 22.8, "semicore r²SCAN": 23.0}, "the 7 with 5 O": {"r²SCAN": 13.4, "LAK": 13.7, "HSE06": 13.7, "semicore r²SCAN": 13.8}}}, "¹⁷O": {"columns": "the atom (and its neighbours), its shortest and longest bonds in Å, C_Q in MHz in r²SCAN, LAK, HSE06 and semicore r²SCAN, and η in r²SCAN", "rows": ["72 (InZn3) 1.95 2.13 1.85 1.67 1.99 1.84 0.73", "73 (InZn3) 1.94 2.17 1.52 1.39 1.61 1.52 0.27", "74 (In3Zn2) 2.06 2.54 -1.40 -1.40 -1.40 -1.39 0.74", "75 (In2Zn) 1.92 2.08 3.82 3.49 4.07 3.82 0.16", "76 (InZn3) 1.91 2.09 2.38 2.32 2.45 2.38 0.24", "77 (InZn3) 1.99 2.20 -3.32 -3.14 -3.52 -3.31 0.45", "78 (In2Zn2) 2.05 2.20 2.97 2.74 3.13 2.97 0.45", "79 (In2Zn2) 1.96 2.20 1.77 1.69 1.87 1.76 0.70", "80 (In2Zn2) 2.04 2.13 0.80 0.79 0.93 0.80 0.80", "81 (In3Zn) 2.02 2.20 -2.13 -1.99 -2.31 -2.11 0.14", "82 (In2Zn2) 2.11 2.19 -3.56 -3.31 -3.85 -3.54 0.42", "83 (In3Zn) 2.01 2.24 3.28 3.02 3.49 3.27 0.33", "84 (In2Zn2) 1.89 2.30 -2.02 -1.85 -2.13 -2.02 0.14", "85 (In3Zn) 2.05 2.20 2.23 2.09 2.40 2.22 0.77", "86 (Zn4) 1.96 2.24 -2.89 -2.78 -3.03 -2.87 0.82", "87 (In2Zn2) 1.98 2.18 3.08 2.99 3.21 3.07 0.82", "88 (In2Zn2) 1.92 2.41 3.36 3.10 3.54 3.35 0.18", "89 (InZn3) 1.91 2.12 2.24 2.11 2.37 2.24 0.73", "90 (Zn4) 1.89 2.03 1.09 1.08 1.09 1.08 0.48", "91 (InZn3) 1.94 2.22 1.81 1.65 1.91 1.80 0.77", "92 (In2Zn2) 2.01 2.23 6.34 6.04 6.57 6.32 0.45", "93 (Zn4) 1.91 2.01 1.81 1.79 1.82 1.80 0.22", "94 (InZn3) 1.89 2.17 -3.65 -3.42 -3.87 -3.63 0.52", "95 (InZn3) 1.99 2.15 2.87 2.61 3.04 2.86 0.71", "96 (In2Zn2) 1.96 2.46 3.44 3.24 3.58 3.44 0.70", "97 (InZn3) 1.91 2.21 4.80 4.57 5.00 4.79 0.29", "98 (InZn2) 1.90 2.04 4.78 4.48 5.00 4.77 0.97", "99 (InZn3) 1.96 2.30 4.77 4.48 4.99 4.76 0.62", "100 (Zn4) 1.92 2.03 1.38 1.33 1.42 1.38 0.28", "101 (InZn3) 1.94 2.14 3.16 3.04 3.26 3.14 0.75", "102 (Zn3) 1.89 1.91 3.92 3.68 4.06 3.91 0.38", "103 (InZn2) 1.97 2.05 -3.35 3.07 -3.61 -3.34 0.93", "104 (InZn3) 1.94 2.32 -1.21 -1.22 -1.17 -1.19 0.82", "105 (In2Zn2) 1.92 2.20 -3.90 -3.67 -4.08 -3.90 0.87", "106 (Zn4) 1.92 2.01 2.23 2.19 2.25 2.23 0.40", "107 (In2Zn2) 1.99 2.24 2.44 2.34 2.56 2.43 0.51", "108 (In4) 2.11 2.27 2.33 2.07 2.56 2.32 0.44", "109 (In3Zn) 2.09 2.30 -2.03 -1.91 -2.15 -2.00 0.83", "110 (InZn3) 1.90 2.37 -2.99 -2.90 -3.03 -2.97 0.50", "111 (InZn3) 1.95 2.21 -2.87 -2.67 -3.08 -2.86 0.46", "112 (InZn3) 1.93 2.27 2.21 2.11 2.32 2.21 0.78", "113 (InZn3) 1.89 2.20 -2.21 -2.07 -2.34 -2.22 0.55", "114 (In3Zn2) 2.10 2.30 -1.95 -1.80 -2.09 -1.93 0.76", "115 (In3Zn) 1.99 2.35 2.19 2.08 2.25 2.16 0.44", "116 (InZn3) 1.88 2.08 -3.34 -3.21 -3.49 -3.32 0.31", "117 (InZn3) 1.98 2.15 3.10 2.90 3.20 3.09 0.36", "118 (InZn3) 1.95 2.27 -2.37 -2.22 -2.37 -2.35 0.78", "119 (In2Zn2) 1.96 2.26 -3.08 -2.93 -3.29 -3.07 0.68", "120 (In3Zn) 2.04 2.33 -0.89 -0.76 -1.05 -0.89 0.20", "121 (InZn3) 1.98 2.24 1.30 1.18 1.27 1.28 0.57", "122 (In2Zn) 1.90 2.14 4.08 3.71 4.35 4.09 0.38", "123 (In2Zn2) 1.98 2.09 1.96 1.79 2.15 1.96 0.10", "124 (In3Zn) 1.99 2.27 -1.69 -1.51 -1.86 -1.69 0.95", "125 (Zn3) 1.85 1.94 4.59 4.40 4.72 4.59 0.46", "126 (In2Zn2) 1.94 2.36 -3.01 -2.93 -3.05 -3.00 0.24", "127 (InZn3) 1.93 2.14 3.03 2.87 3.16 3.02 0.36", "128 (Zn4) 1.95 2.03 2.39 2.31 2.44 2.37 0.44", "129 (InZn2) 1.95 2.05 2.40 2.20 2.54 2.39 0.77", "130 (In3Zn) 2.08 2.40 2.65 2.54 2.73 2.64 0.45", "131 (Zn4) 1.94 2.02 2.83 2.76 2.87 2.81 0.70", "132 (In2Zn2) 1.90 2.09 2.27 2.16 2.37 2.26 0.20", "133 (InZn3) 1.97 2.07 -1.20 -1.11 -1.35 -1.20 0.47", "134 (In2Zn2) 1.92 2.59 2.02 1.85 2.13 2.01 0.07", "135 (In2Zn2) 2.04 2.26 -2.20 -2.06 -2.38 -2.19 0.76", "136 (In2Zn2) 2.01 2.26 2.19 2.03 2.35 2.20 0.30", "137 (In2Zn) 1.90 2.17 4.51 4.23 4.73 4.50 0.26", "138 (InZn2) 1.90 2.03 4.17 3.79 4.40 4.17 0.78", "139 (In2Zn2) 2.00 2.26 2.84 2.58 3.07 2.85 0.26", "140 (In2Zn2) 1.99 2.14 1.03 -0.98 1.06 1.02 0.91", "141 (In4) 2.17 2.37 4.49 4.23 4.78 4.51 0.39", "142 (InZn3) 1.94 2.10 2.14 2.12 2.19 2.14 0.64", "143 (Zn5) 2.02 2.26 1.98 1.91 2.08 1.97 0.55", "144 (In2Zn2) 1.98 2.49 -2.47 -2.43 -2.53 -2.47 0.41", "145 (In2Zn2) 1.94 2.34 -2.04 -1.87 -2.21 -2.03 0.92", "146 (InZn3) 1.88 2.09 2.32 2.30 2.38 2.31 0.37", "147 (In2Zn2) 2.04 2.13 2.85 2.70 3.04 2.84 0.18", "148 (In2Zn) 1.94 2.10 -3.78 -3.56 -4.04 -3.78 0.74", "149 (In3) 2.06 2.09 5.23 4.83 5.53 5.21 0.20", "150 (Zn4) 1.91 2.13 3.24 3.20 3.31 3.24 0.42", "151 (In2Zn2) 1.95 2.23 2.70 2.61 2.73 2.67 0.68", "152 (In2Zn2) 1.94 2.20 -1.31 -1.22 -1.40 -1.29 0.96", "153 (InZn3) 1.95 2.27 -2.28 -2.18 -2.34 -2.26 0.38", "154 (InZn2) 1.88 2.12 3.74 3.50 3.90 3.74 0.31", "155 (InZn3) 1.94 2.14 2.89 2.75 2.98 2.89 0.17"], "mean_size_of_C_Q_MHz": {"all": {"r²SCAN": 2.73, "LAK": 2.57, "HSE06": 2.86, "semicore r²SCAN": 2.72}, "the 12 with 3 metals": {"r²SCAN": 4.03, "LAK": 3.75, "HSE06": 4.25, "semicore r²SCAN": 4.03}, "the 69 with 4 metals": {"r²SCAN": 2.54, "LAK": 2.4, "HSE06": 2.66, "semicore r²SCAN": 2.53}, "the 3 with 5 metals": {"r²SCAN": 1.78, "LAK": 1.7, "HSE06": 1.86, "semicore r²SCAN": 1.76}}}, "run_times": ["r²SCAN ground state, with core levels and field gradients, in VASP (156 atoms): 508 s on 16 vCPUs (AMD EPYC).", "LAK ground state, with core levels and field gradients, in VASP (156 atoms): 753 s on 16 vCPUs (Intel Xeon).", "HSE06 ground state, with core levels and field gradients, in VASP (156 atoms): 3,750 s on 16 vCPUs (Intel Xeon).", "semicore r²SCAN ground state, with core levels and field gradients, in VASP (156 atoms): 2,319 s on 16 vCPUs (AMD EPYC)."]}